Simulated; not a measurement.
{"material": "amorphous Al₈₀Mg₁₄Sr₆ oxide", "nominal_atomic_percent": {"Al": 33.33, "Mg": 5.83, "O": 58.33, "Sr": 2.5}, "how_its_cells_were_made": "The learned potential PET-MAD-S 1.6 cooled 6 melts of about 102 atoms (starting temperature 3000 to 3800 K) at 67 to 84 K/ps, with its pressure corrected to DFT's, to 45% of their starting temperature, and then to 300 K in a few ps. VASP, in r²SCAN+rVV10 without spin, then relaxed each glass's atoms and volume at 0 K. Springs kept the hot anions from pairing. So fast a quench leaves more disorder than a real glass has, and the composition may really crystallise or unmix.", "cell": "Number 2 of 6. One cell's values scatter about the glass's.", "atoms_in_the_cell": {"Al": 34, "Mg": 6, "O": 60, "Sr": 3}, "structure": {"method": "A learned potential's quench, last relaxed in r²SCAN+rVV10 by our DFT code.", "cubic_cell_side_angstrom": 10.532, "positions_angstrom": {"Al": [[5.77, 10.37, 7.55], [9.37, 10.1, 5.2], [2.65, 7.15, 8.05], [3.62, 9.8, 6.56], [9.19, 1.43, 0.81], [10.31, 6.1, 7.79], [3.68, 9.09, 9.85], [9.18, 9.5, 10.38], [1.0, 3.29, 6.92], [8.05, 2.14, 3.5], [8.55, 8.49, 7.51], [3.45, 3.51, 0.87], [9.42, 4.1, 1.67], [0.19, 9.19, 2.18], [1.14, 7.74, 10.35], [0.23, 5.78, 5.05], [8.4, 7.53, 4.23], [5.96, 6.46, 3.11], [3.93, 2.3, 6.27], [5.22, 3.32, 3.33], [5.31, 0.64, 4.2], [1.44, 5.83, 2.42], [6.42, 4.84, 0.64], [3.71, 4.4, 8.09], [9.73, 3.3, 9.12], [6.58, 3.2, 8.11], [1.9, 0.43, 4.92], [5.67, 8.34, 4.92], [2.56, 0.85, 2.18], [3.57, 6.14, 0.46], [9.06, 2.35, 6.22], [8.11, 0.76, 8.22], [7.76, 5.56, 8.73], [0.55, 2.86, 3.95]], "Mg": [[6.29, 7.94, 0.63], [8.75, 6.63, 1.21], [1.53, 8.26, 5.34], [3.71, 8.99, 2.71], [7.45, 5.06, 5.38], [7.87, 9.94, 2.6]], "O": [[2.67, 3.58, 6.83], [0.56, 9.98, 5.38], [8.7, 0.63, 4.05], [10.48, 4.65, 6.64], [7.39, 7.37, 2.51], [4.65, 9.16, 0.78], [9.49, 8.76, 3.37], [5.78, 4.88, 3.86], [0.6, 2.56, 8.42], [7.75, 1.47, 1.76], [4.03, 2.93, 4.59], [2.12, 7.0, 1.11], [1.86, 9.73, 2.32], [9.69, 2.87, 2.9], [9.47, 5.01, 9.08], [3.57, 5.92, 7.27], [9.12, 5.96, 4.5], [1.66, 1.56, 3.56], [7.81, 4.7, 1.71], [9.74, 3.0, 0.32], [7.28, 6.42, 10.24], [9.03, 0.62, 6.69], [0.57, 6.94, 6.37], [7.0, 4.76, 7.3], [4.18, 0.53, 2.82], [3.56, 4.56, 9.9], [7.31, 9.64, 8.02], [7.61, 9.38, 0.63], [10.18, 8.11, 0.74], [9.73, 8.98, 8.76], [5.23, 6.16, 1.28], [2.83, 4.81, 1.87], [4.87, 3.17, 7.58], [10.4, 5.51, 1.69], [5.19, 8.91, 6.48], [2.81, 1.91, 0.83], [8.99, 0.73, 9.72], [4.59, 7.5, 3.71], [8.61, 6.79, 7.71], [1.42, 6.88, 3.88], [4.27, 10.14, 8.51], [5.14, 3.42, 1.5], [0.24, 2.32, 5.62], [6.45, 1.36, 8.39], [6.73, 3.95, 9.7], [2.65, 0.96, 6.46], [8.61, 8.64, 5.75], [1.93, 9.26, 9.96], [8.49, 2.67, 7.93], [1.13, 4.49, 4.07], [3.71, 7.31, 9.55], [10.03, 10.53, 1.27], [5.09, 0.82, 6.03], [6.77, 6.99, 4.88], [6.25, 9.7, 3.93], [2.45, 8.64, 7.17], [1.13, 6.68, 8.92], [6.28, 2.0, 3.68], [8.12, 3.16, 5.05], [3.1, 9.62, 4.79]], "Sr": [[0.95, 0.08, 8.2], [3.44, 5.36, 4.89], [5.71, 0.97, 0.54]]}}, "density": {"method": "The volume that VASP's r²SCAN+rVV10 gave after the learned potential's quench.", "known_error": "It was 4% from the measured density (root mean square) in 45 oxide glasses and dense films.", "g_per_cm3": 3.25}, "thermal_conductivity": {"method": "Calculated by the harmonic theory of Allen and Feldman, in r²SCAN+rVV10 without spin, by our plane-wave PAW DFT code. That relaxed the cell's atoms again at its volume, to 0.003 eV/Å, and found its force constants by perturbation theory, at 500 eV and Γ. They were interpolated to 4×4×4 wavevectors, with the long-ranged forces of the Born charges. A mode's diffusivity sums its couplings to the others by the heat flux, and we gave that sum's delta function a Gaussian's standard deviation of 1.4 meV, which is four spacings of the lower half of the modes. The modes have Bose–Einstein statistics, and the structure is frozen at every temperature. Anharmonicity, the long free paths of sound waves, any electrons' heat and a film's interfaces are left out.", "known_error": "It usually reads low, and it failed its check on films. For about 55 bulk oxide glasses at room temperature, it gave a median 0.8 of the measured value, and 0.65 to 1.1 for eight in ten. About a quarter of those were measured as diffusivities, which we multiplied by our own heat capacities. For 19 oxide and nitride films the median was 0.8 too, but that range was 0.5 to 1.6, and it predicted the changes between one laboratory's films no better than assuming none. In–Zn and In–Ga–Zn oxides read 0.45 to 0.75, and no oxide of Hf or Zr could be checked. Other temperatures are nearly unchecked, and the cold values can be much lower still, as Si₃N₄'s was at 100 K.", "at_300_k_w_per_m_k": 1.36, "along_x_y_and_z_at_300_k_w_per_m_k": [1.25, 1.42, 1.41], "by_temperature_w_per_m_k": {"100 K": 0.54, "150 K": 0.844, "200 K": 1.07, "250 K": 1.24, "300 K": 1.36, "400 K": 1.51, "500 K": 1.6, "600 K": 1.65}}, "dielectric_response": {"method": "Perturbation theory in r²SCAN+rVV10 by our DFT code, on a shifted 2×2×2 mesh, with the ions' part from the harmonic modes at Γ. One soft mode can dominate that part in a cell.", "known_error": "These weren't themselves checked against measurements. In 356 oxide cells both constants were a median 2% above those of a method in VASP, whose static constant erred by about 25% against measured oxides. That one was 1.6 to 1.8 times too high for five of nine films with much La or Zr, and only 0.4 to 0.6 of the four highest measured constants, those of Nb₂O₅, SrTa₂O₆, LaLuO₃ and a bismuth borate.", "electronic_dielectric_constant": 2.81, "static_dielectric_constant": 10.2, "mean_born_charges_e": {"Al": 2.68, "Mg": 2.05, "O": -1.85, "Sr": 2.45}}, "run_times": ["r²SCAN+rVV10 relaxation, perturbation theory with a field and Allen–Feldman sums in our DFT code (103 atoms): 417 s on 16 vCPUs (AMD EPYC)."]}